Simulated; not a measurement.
{"formula": "WNi12Zn3", "space_group": "P4/mmm", "property": "Bader charges", "method": {"name": "r²SCAN, with Bader's analysis of the density", "program": "our DFT code", "known_error": "In our tests on over 100 crystals, our DFT code's and VASP's mean charges of an element differed by 0.01 e in the median, and by about 0.3 e at most, in perchlorates, where our DFT code's match a calculation with all the electrons."}, "notes": ["Sites are numbered by element in the order of the structure's list, and are given only where an element's atoms differ by 0.05 e or more.", "A Bader charge is not an oxidation state: in a salt it's usually smaller, and in an alloy it also counts how the atoms share the space.", "Our own script averages the atoms' charges, and gives any maximum of the density on a bond between two like atoms of a non-metal or metalloid to those atoms.", "Electrons between the atoms, as in an electride, count as an atom's unless the density has a maximum there.", "The values leave out spin–orbit coupling.", "The remaining notes are on the crystal's structure and ground state.", "r²SCAN can give a metal moments that are too large, or that the real one lacks, and can choose the wrong order."], "caution": "The crystal's structure or ground state is in some doubt; see the notes after the results.", "structure": {"cell": {"a": 3.556, "c": 14.113}, "sites": [["W", "1a", 0, 0, 0], ["Ni", "1c", 0.5, 0.5, 0], ["Ni", "1d", 0.5, 0.5, 0.5], ["Ni", "2h", 0.5, 0.5, 0.2511], ["Ni", "4i", 0, 0.5, 0.1251], ["Ni", "4i", 0, 0.5, 0.3758], ["Zn", "1b", 0, 0, 0.5], ["Zn", "2g", 0, 0, 0.2533]], "relaxed_in": "r²SCAN", "starting_structure": "a calculated one from the Alexandria database"}, "values": {"mean_charges_e": {"W": 0.87, "Ni": -0.15, "Zn": 0.31}, "charges_of_unlike_sites_e": {"Ni1": -0.27, "Ni2": -0.11, "Ni3": -0.11, "Ni4": -0.2, "Ni5": -0.11}, "mean_basin_volumes_Å3": {"W": 13.0, "Ni": 11.1, "Zn": 10.5}}, "ground_state": {"method": "r²SCAN", "program": "our DFT code", "energy_above_hull_meV_per_atom": 13, "magnetic_order": "antiferromagnetic", "kind_of_order_is_decided_in_this_method": false}, "notes_on_the_results": {"notes": ["The remaining notes are on the crystal's structure and ground state.", "The magnetic order is undecided, since the lowest states are too close to rank with confidence."]}, "run_times": {"this_property": ["Our DFT code, r²SCAN single point with Bader charges (32 atoms, 676 k-points, spin-polarised): 3.0 min on 16 vCPUs (AMD EPYC)."]}}